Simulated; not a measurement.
{"formula": "ScAlSi", "space_group": "P-62m", "property": "orbital make-up of the electronic states", "method": {"name": "r²SCAN, with Löwdin's projections of the states", "program": "our DFT code", "known_error": "In our tests on 61 crystals, our DFT code and VASP agreed within 0.05 eV on a centre and 1 point on a share nine times in ten, but another choice of orbitals often changes a share by 10 to 60% of itself, and typically moves a centre by 0.1 eV, or by 0.3 for an early metal's d and 0.7 for a metal's p."}, "notes": ["Our DFT code projects the states on free atoms' orbitals, made orthogonal by Löwdin's method, and our own script averages over energy, so counts and shares are approximate.", "A shell's centre is the mean energy of the middle 80% of its filled states, over all its element's atoms, and its marks are the means around their 10% and 90% points. Its count includes its share of the bonds, so a formally empty shell has one too.", "Energies are from the Fermi level, and states are counted down to −17 eV. A shell may have gaps between its marks, so its centre is a mean and needn't be a level. Weight in a distant band can pull a mark far out, and the centre too.", "Densities of states are of both spins, and are converged to about 5%, except beside narrow peaks and in dips. Those at the Fermi level are averaged over about 0.1 eV, so beside a steep edge they take in its tail.", "The rest of the states lies in shells that aren't named, such as most elements' outer s, or in no orbital, as between the atoms. Most metals' empty p shells aren't projected on, so their neighbours' counts and shares take in part of that weight.", "The d shell of Sc is wide enough to take in part of the neighbours' states, so its weight in the filled states and at the Fermi level can be too high."], "caution": "The crystal's structure or ground state is in some doubt; see the notes after the results.", "structure": {"cell": {"a": 6.78, "c": 3.857}, "sites": [["Sc", "3f", 0.3898, 0, 0], ["Al", "3g", 0.7405, 0, 0.5], ["Si", "1a", 0, 0, 0], ["Si", "2d", "1/3", "2/3", 0.5]], "relaxed_in": "r²SCAN", "starting_structure": "a calculated one from the Open Quantum Materials Database"}, "values": {"filled_shells": {"Sc 3d": {"electrons_per_atom": 2.1, "centre_eV": -2.08, "lower_mark_eV": -6.4, "upper_mark_eV": -0.3}, "Al 3p": {"electrons_per_atom": 2.2, "centre_eV": -4.38, "lower_mark_eV": -9.5, "upper_mark_eV": -0.9}, "Si 3p": {"electrons_per_atom": 3.1, "centre_eV": -3.64, "lower_mark_eV": -6.7, "upper_mark_eV": -1.3}}, "states_at_the_fermi_level_per_eV_per_atom": 0.38, "mean_states_per_eV_per_atom_in_ranges_from_the_fermi_level": {"−1.5 to 0 eV": 0.45, "−0.3 to 0 eV": 0.42, "0 to 0.3 eV": 0.42, "0 to 1.5 eV": 0.54}, "shares_at_the_fermi_level_percent": {"Sc 3d": 58, "Si 3p": 16, "Al 3p": 12, "the rest": 13}, "states_at_the_fermi_level_per_eV_per_atom_of_its_element": {"Sc 3d": 0.66, "Al 3p": 0.14, "Si 3p": 0.19}}, "ground_state": {"method": "r²SCAN", "program": "our DFT code", "energy_above_hull_meV_per_atom": 54, "magnetic_order": "none"}, "notes_on_the_results": {"notes": ["Within 1.5 eV of the Fermi level the density of states, per eV and atom and averaged over about 0.1 eV, is highest (0.76) at +1.10 eV. Within 1.5 eV of the Fermi level it is lowest (0.34) at +0.45 eV.", "The remaining notes are on the crystal's structure and ground state.", "Another structure of this formula, one built by analogy with a form of ScAlGe, in space group Cmcm, lies 43 meV per atom below the crystal."]}, "run_times": {"this_property": ["Our DFT code, r²SCAN single point with density of states (9 atoms, 324 k-points, 2,057-point k-mesh for the density of states): 46 s on 4 vCPUs (Intel Xeon)."]}}